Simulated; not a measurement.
{"formula": "Sr2RhPtZn6", "space_group": "Fm-3m", "property": "orbital make-up of the electronic states", "method": {"name": "r²SCAN, with Löwdin's projections of the states", "program": "our DFT code", "known_error": "In our tests on 61 crystals, our DFT code and VASP agreed within 0.05 eV on a centre and 1 point on a share nine times in ten, but another choice of orbitals often changes a share by 10 to 60% of itself, and typically moves a centre by 0.1 eV, or by 0.3 for an early metal's d and 0.7 for a metal's p."}, "notes": ["Our DFT code projects the states on free atoms' orbitals, made orthogonal by Löwdin's method, and our own script averages over energy, so counts and shares are approximate.", "A shell's centre is the mean energy of the middle 80% of its filled states, over all its element's atoms, and its marks are the means around their 10% and 90% points. Its count includes its share of the bonds, so a formally empty shell has one too.", "In our tests against measurement (in arXiv:1505.05245 and arXiv:2007.11150), r²SCAN put the d states of Zn and Cd 1.6 to 3.2 eV too high.", "Energies are from the Fermi level, and states are counted down to −12 eV, or −17 for Zn 3d. A shell may have gaps between its marks, so its centre is a mean and needn't be a level. Weight in a distant band can pull a mark far out, and the centre too.", "Densities of states are of both spins, and are converged to about 5%, except beside narrow peaks and in dips. Those at the Fermi level are averaged over about 0.1 eV, so beside a steep edge they take in its tail.", "The empty d shell of Sr is projected on for the shares, and not for the counts.", "The d shell of Sr is wide enough to take in part of the neighbours' states, so its weight at the Fermi level can be too high.", "These states are calculated without spin–orbit coupling, which would split Pt 5d."], "caution": "Some of these results are doubtful; see the notes after them.", "values": {"filled_shells": {"Rh 4d": {"electrons_per_atom": 8.9, "centre_eV": -2.74, "lower_mark_eV": -4.8, "upper_mark_eV": -1.9}, "Pt 5d": {"electrons_per_atom": 9.4, "centre_eV": -3.75, "lower_mark_eV": -6.0, "upper_mark_eV": -2.6}, "Zn 3d": {"electrons_per_atom": 10.0, "centre_eV": -7.22, "lower_mark_eV": -7.6, "upper_mark_eV": -6.9}}, "states_at_the_fermi_level_per_eV_per_atom": 0.29, "mean_states_per_eV_per_atom_in_ranges_from_the_fermi_level": {"−1.5 to 0 eV": 0.31, "−0.3 to 0 eV": 0.32, "0 to 0.3 eV": 0.3, "0 to 1.5 eV": 0.44}, "shares_at_the_fermi_level_percent": {"Sr 4d": 37, "Rh 4d": 10, "Pt 5d": 5, "Zn 3d": 1, "the rest": 47}, "states_at_the_fermi_level_per_eV_per_atom_of_its_element": {"Sr 4d": 0.53, "Rh 4d": 0.29, "Pt 5d": 0.14, "Zn 3d": 0.004}}, "structure": {"cell": {"a": 9.614}, "sites": [["Sr", "8c", 0.25, 0.25, 0.25], ["Rh", "4a", 0, 0, 0], ["Pt", "4b", 0.5, 0.5, 0.5], ["Zn", "24e", 0.2477, 0, 0]], "relaxed_in": "r²SCAN", "starting_structure": "a calculated one from the Alexandria database"}, "ground_state": {"method": "r²SCAN", "program": "our DFT code", "energy_above_hull_meV_per_atom": 72, "magnetic_order": "none"}, "notes_on_the_results": {"notes": ["Within 1.5 eV of the Fermi level the density of states, per eV and atom and averaged over about 0.1 eV, is highest (0.65) at +0.60 eV. Within 1.5 eV of the Fermi level it is lowest (0.25) at −1.20 eV.", "The rest of the states lies in shells that aren't named, such as most elements' outer s, or in no orbital, as between the atoms. At the Fermi level it is so large that the named shells are a poor description. Most metals' empty p shells aren't projected on, so their neighbours' counts and shares take in part of that weight."]}, "run_times": {"this_property": ["Our DFT code, r²SCAN single point with density of states, 2 runs (10 atoms, 7×7×7 k-mesh, 12×12×12 k-mesh for the density of states): 28 to 38 s each on 4 vCPUs.", "Of these, the runs added for the analysis of the shells (methods run: r²SCAN) used 2.5 vCPU-minutes.", "Of these, the runs added for the analysis of the Fermi level (methods run: r²SCAN) used 1.9 vCPU-minutes.", "A calculation may also rest on runs that weren't added for it."]}}